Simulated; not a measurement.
{"formula": "Cu2MgSiTe3S", "space_group": "Cm", "property": "point defect", "of": {"defect": "Mg vacancy"}, "method": {"name": "DD-RSH-CAM supercell at one k-point, with the atoms held where r²SCAN+rVV10 left them after a search in PBEsol, and corrected for its size", "program": "VASP 6.6.1, with our DFT code for the band gap and the permittivities, and pydefect 0.10.1 for the correction"}, "notes": ["Charges from +2 to −2 were calculated, in a supercell of 48 atoms whose images lie 10.9 Å apart. There, at one mean-value k-point, away from Γ, VASP relaxed 25 defect structures with PBEsol, and then, with r²SCAN+rVV10, the best at each charge that the defect held. A relaxation stops, often at its first step in the second functional, once it is predicted to gain under 4 meV more in the first or 8 meV in the second, and that gain is counted. One that runs out of steps may have up to 50 meV left. The size correction (after Kumagai and Oba) uses a static permittivity of 9.8 to 10.7 by axis.", "The remaining notes are on the crystal's structure and ground state.", "r²SCAN+rVV10 puts Cu's and Ag's filled d levels too high, so such a compound's gap is typically 0.6 to 1.1 eV too narrow, and can close."], "caution": "Some of these results are doubtful; see the notes after them.", "structure": {"cell": {"a": 8.384, "b": 8.391, "c": 6.968, "beta": 125.8}, "sites": [["Cu", "4b", 0, 0.225, 0], ["Mg", "2a", 0.4545, 0, 0.4455], ["Si", "2a", 0.0048, 0, 0.4664], ["Te", "2a", 0.6314, 0, 0.2041], ["Te", "4b", 0.1253, 0.2365, 0.7413], ["S", "2a", 0.0916, 0, 0.2256]], "relaxed_in": "r²SCAN+rVV10", "starting_structure": "a calculated one from the Open Quantum Materials Database"}, "values": {}, "ground_state": {"method": "r²SCAN+rVV10", "program": "our DFT code", "energy_above_hull_meV_per_atom": 87, "magnetic_order": "none"}, "notes_on_the_results": {"notes": ["VASP then ran DD-RSH-CAM on three of the defect's structures and on the perfect cell, with the atoms held. Those are the states that were stable in r²SCAN or might become so, and the hybrid hasn't tested any other charge. The valence-band top is the perfect cell's highest level, moved by r²SCAN's step from its k-point to the true top, and the gap of 2.0 eV is DD-RSH-CAM's by our DFT code. These values leave out spin–orbit coupling, which narrows the ground state's gap by 0.08 eV. DD-RSH-CAM's share of exact exchange falls from 100% at short range to 12% at long range, which is the inverse of the crystal's electronic permittivity, and is half way between at 0.4 Å. In our tests DD-RSH-CAM gives Cu₂O its measured gap, but makes those of CuCl, CuBr and CuI 0.5 to 0.8 eV too wide.", "Its levels in DD-RSH-CAM aren't settled, since at a charge of 0 and −1 a carrier has a wide orbital, which in so small a cell gains up to 0.2 eV too much by exchange with itself.", "Counting from the valence-band top, the study from r²SCAN+rVV10's energies, in HSE06's gap of 1.7 eV, has (0/−1) not settled; (−1/−2) at 0.32 eV. That puts (−1/−2) 1.40 eV below HSE06's conduction-band bottom.", "These further numbers aren't settled. By DD-RSH-CAM's own states, at 0, −1 and −2, (0/−1) lies 0.24 eV above the valence-band top, and (−1/−2) lies 0.71 eV above the valence-band top. The energy of so spread a hole depends on the cell. At its one k-point, the perfect crystal's highest filled level lies 0.24 eV below the valence-band top, and the hole gains up to 0.21 eV by exchange with itself."], "on_the_method": {"known_error": "This sort of defect wasn't checked systematically, but donors' levels deeper than 0.1 eV were 0.4 eV from measured ones on average, and anion vacancies' 0.2 eV."}}, "run_times": {"this_property": ["Our DFT code, r²SCAN DFPT permittivity and Born charges with their ground state (8 atoms, 120 k-points, further k-points of its own for the field's response): 58 s on 16 vCPUs (AMD EPYC).", "Our DFT code, RPA@r²SCAN dielectric matrix at one q-point with its ground state (8 atoms, 4 k-points, 829 empty bands, 150 eV screening cutoff): 26 s on 16 vCPUs (AMD EPYC).", "Our DFT code, DD-RSH-CAM single point (8 atoms, 75 k-points): 1.7 min on 16 vCPUs (AMD EPYC).", "Our DFT code, DD-RSH-CAM's screened stand-in single point with band energies (8 atoms, 75 k-points, bands at 5 k-points): 2.4 min on 16 vCPUs (AMD EPYC).", "Our DFT code, r²SCAN single point, 2 runs (8 atoms): 10 s (60 k-points) and 24 s (200 k-points) on 4 vCPUs (AMD EPYC).", "Our DFT code, r²SCAN single point with band energies, 2 runs (8 atoms, 60 k-points): 10 s (bands at 21 k-points) and 30 s (bands at 106 k-points) on 4 vCPUs (AMD EPYC).", "Our DFT code, HSE06 single point with band energies (8 atoms, 75 k-points, bands at 5 k-points): 2.0 min on 16 vCPUs (AMD EPYC).", "Our DFT code, r²SCAN single point with band energies (8 atoms, 100 k-points, bands at 4 k-points): 13 s on 4 vCPUs (AMD EPYC).", "Our DFT code, r²SCAN DFPT Γ-point phonons, permittivity and Born charges with their ground state (8 atoms, 120 k-points, further k-points of its own for the field's response): 71 s on 16 vCPUs (AMD EPYC).", "pydefect, finite-size charge corrections, 19 runs: 2 to 3 s each on 4 vCPUs (AMD EPYC), summing to 40 s.", "Its runs, timed or not, include those on the perfect crystal, and the semilocal search for the defect's structures."]}}